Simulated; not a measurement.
{"series": "The ions of M(CO)4(py), in the gas", "what_changes": "the central atom, M", "about": "These values are gathered from the members' own records, and the series may have further members that aren't given here. A pair of members is compared in the methods that have both. The methods disagree on it if two put it in opposite orders, each by more than any stated margin, and it's otherwise too close to tell if one is within that margin. Signs are counted likewise. A percentage is null where the mean size is within the margin. Agreement between methods doesn't show that they're right.", "quantities": [{"quantity": "the vertical ionisation energy, in eV", "methods_and_checks": ["Single points in PySCF, in a triple-zeta basis with diffuse functions (quadruple zeta for CCSD(T)), on ωB97X-D3(BJ) structures, with a shared spin–orbit shift and, unless the value is vertical, zero-point energy. A member may never have been made. The check that follows covers only the members that are marked as within it. On 24 measured vertical ionisation energies of transition metals' compounds (d⁰ and d¹⁰ halides and oxides, metallocenes and two carbonyls), ωB97M-V is off by a mean of 0.22 eV (2.3%), which passes the limit of 5% that was set beforehand, as do its trends."], "members": [{"member": "Mo(CO)4(py)", "ωB97M-V": 7.08, "PBE0-D3(BJ)": 7.34, "r²SCAN-D4": 7.44, "B2GP-PLYP-D3(BJ)": 7.49}, {"member": "W(CO)4(py)", "ωB97M-V": 6.99, "PBE0-D3(BJ)": 7.25, "r²SCAN-D4": 7.34, "B2GP-PLYP-D3(BJ)": 7.36}, {"member": "Ru(CO)4(py)", "ωB97M-V": 7.34, "PBE0-D3(BJ)": 7.46, "r²SCAN-D4": 7.53, "B2GP-PLYP-D3(BJ)": 7.7}], "agreement": {"margin": 0.05, "all methods": {"on_each_member's_sign": {"agree": 3, "disagree": 0}, "on_each_pair's_order": {"agree": 3, "disagree": 0}}, "PBE0-D3(BJ) against ωB97M-V": {"on_each_member's_sign": {"agree": 3, "disagree": 0}, "on_each_pair's_order": {"agree": 3, "disagree": 0}, "mean_difference": 0.213, "mean_absolute_difference_as_percent_of_the_mean_size": 3.0, "mean_absolute_difference_in_changes_between_members_as_percent_of_their_mean_size": 40.0}, "r²SCAN-D4 against ωB97M-V": {"on_each_member's_sign": {"agree": 3, "disagree": 0}, "on_each_pair's_order": {"agree": 3, "disagree": 0}, "mean_difference": 0.3, "mean_absolute_difference_as_percent_of_the_mean_size": 4.2, "mean_absolute_difference_in_changes_between_members_as_percent_of_their_mean_size": 48.6}, "B2GP-PLYP-D3(BJ) against ωB97M-V": {"on_each_member's_sign": {"agree": 3, "disagree": 0}, "on_each_pair's_order": {"agree": 3, "disagree": 0}, "mean_difference": 0.38, "mean_absolute_difference_as_percent_of_the_mean_size": 5.3, "mean_absolute_difference_in_changes_between_members_as_percent_of_their_mean_size": 14.3}}}, {"quantity": "the adiabatic ionisation energy, in eV", "methods_and_checks": ["Single points in PySCF, in a triple-zeta basis with diffuse functions (quadruple zeta for CCSD(T)), on ωB97X-D3(BJ) structures, with a shared spin–orbit shift and, unless the value is vertical, zero-point energy. A member may never have been made. Each ion has the lowest form that any start reached. Other isomers weren't searched for, and may lie lower. The check that follows covers only the members that are marked as within it. On 23 measured adiabatic ionisation energies of transition metals' compounds (small oxides, carbonyls, Cp compounds and three monofluorides), ωB97M-V is off by a mean of 0.22 eV (2.9%), which passes the limit of 5% that was set beforehand, as do its trends."], "members": [{"member": "Mo(CO)4(py)", "note": "ωB97M-V lies 0.38 eV outside the other functionals' range for this value, so the main value is unsure. In smaller compounds of transition metals where it did so, CCSD(T) usually lay towards the others.", "ωB97M-V": 6.74, "PBE0-D3(BJ)": 7.11, "r²SCAN-D4": 7.27, "B2GP-PLYP-D3(BJ)": 7.28}, {"member": "W(CO)4(py)", "note": "ωB97M-V lies 0.32 eV outside the other functionals' range for this value, so the main value is unsure. In smaller compounds of transition metals where it did so, CCSD(T) usually lay towards the others.", "ωB97M-V": 6.74, "PBE0-D3(BJ)": 7.07, "r²SCAN-D4": 7.2, "B2GP-PLYP-D3(BJ)": 7.18}, {"member": "Ru(CO)4(py)", "ωB97M-V": 6.35, "PBE0-D3(BJ)": 6.52, "r²SCAN-D4": 6.67, "B2GP-PLYP-D3(BJ)": 6.77}], "agreement": {"margin": 0.05, "all methods": {"on_each_member's_sign": {"agree": 3, "disagree": 0}, "on_each_pair's_order": {"agree": 2, "disagree": 0, "too_close_to_tell": 1}}, "PBE0-D3(BJ) against ωB97M-V": {"on_each_member's_sign": {"agree": 3, "disagree": 0}, "on_each_pair's_order": {"agree": 2, "disagree": 0, "too_close_to_tell": 1}, "mean_difference": 0.29, "mean_absolute_difference_as_percent_of_the_mean_size": 4.4, "mean_absolute_difference_in_changes_between_members_as_percent_of_their_mean_size": 51.3}, "r²SCAN-D4 against ωB97M-V": {"on_each_member's_sign": {"agree": 3, "disagree": 0}, "on_each_pair's_order": {"agree": 2, "disagree": 0, "too_close_to_tell": 1}, "mean_difference": 0.437, "mean_absolute_difference_as_percent_of_the_mean_size": 6.6, "mean_absolute_difference_in_changes_between_members_as_percent_of_their_mean_size": 53.8}, "B2GP-PLYP-D3(BJ) against ωB97M-V": {"on_each_member's_sign": {"agree": 3, "disagree": 0}, "on_each_pair's_order": {"agree": 2, "disagree": 0, "too_close_to_tell": 1}, "mean_difference": 0.467, "mean_absolute_difference_as_percent_of_the_mean_size": 7.1, "mean_absolute_difference_in_changes_between_members_as_percent_of_their_mean_size": 30.8}}}, {"quantity": "the adiabatic electron affinity, in eV", "methods_and_checks": ["Single points in PySCF, in a triple-zeta basis with diffuse functions (quadruple zeta for CCSD(T)), on ωB97X-D3(BJ) structures, with a shared spin–orbit shift and, unless the value is vertical, zero-point energy. A member may never have been made. Each ion has the lowest form that any start reached. Other isomers weren't searched for, and may lie lower. The check that follows covers only the members that are marked as within it. On 36 measured adiabatic electron affinities of transition metals' compounds (mostly oxides and carbonyls, with only two halides), ωB97M-V is off by a mean of 0.20 eV (9.8%), which passes the limit of 12% that was set beforehand, as do its trends."], "members": [{"member": "Mo(CO)4(py)", "ωB97M-V": 0.97, "PBE0-D3(BJ)": 1.26, "r²SCAN-D4": 1.46, "B2GP-PLYP-D3(BJ)": 1.16}, {"member": "W(CO)4(py)", "ωB97M-V": 1.5, "PBE0-D3(BJ)": 1.69, "r²SCAN-D4": 1.82, "B2GP-PLYP-D3(BJ)": 1.48}, {"member": "Ru(CO)4(py)", "note": "Ru(CO)4(py)⁻ has 1 stretched or broken Ru–N bond (6.94 Å). Without the long bond, its pieces are C4O4Ru (Hirshfeld charge -0.91) and C5H5N (Hirshfeld charge -0.09). So this value isn't comparable with an intact ion's.", "ωB97M-V": 1.0, "PBE0-D3(BJ)": 1.22, "r²SCAN-D4": 1.33, "B2GP-PLYP-D3(BJ)": 1.17}], "agreement": {"margin": 0.05, "all methods": {"on_each_member's_sign": {"agree": 3, "disagree": 0}, "on_each_pair's_order": {"agree": 2, "disagree": 0, "too_close_to_tell": 1}}, "PBE0-D3(BJ) against ωB97M-V": {"on_each_member's_sign": {"agree": 3, "disagree": 0}, "on_each_pair's_order": {"agree": 2, "disagree": 0, "too_close_to_tell": 1}, "mean_difference": 0.233, "mean_absolute_difference_as_percent_of_the_mean_size": 20.2, "mean_absolute_difference_in_changes_between_members_as_percent_of_their_mean_size": 18.9}, "r²SCAN-D4 against ωB97M-V": {"on_each_member's_sign": {"agree": 3, "disagree": 0}, "on_each_pair's_order": {"agree": 2, "disagree": 0, "too_close_to_tell": 1}, "mean_difference": 0.38, "mean_absolute_difference_as_percent_of_the_mean_size": 32.9, "mean_absolute_difference_in_changes_between_members_as_percent_of_their_mean_size": 32.1}, "B2GP-PLYP-D3(BJ) against ωB97M-V": {"on_each_member's_sign": {"agree": 3, "disagree": 0}, "on_each_pair's_order": {"agree": 2, "disagree": 0, "too_close_to_tell": 1}, "mean_difference": 0.113, "mean_absolute_difference_as_percent_of_the_mean_size": 11.0, "mean_absolute_difference_in_changes_between_members_as_percent_of_their_mean_size": 39.6}}}, {"quantity": "the peak of the total cross section for ionisation by electrons, in Å²", "methods_and_checks": ["The binary-encounter-Bethe (BEB) model, on PySCF's Hartree–Fock orbitals with its threshold moved to DFT's ionisation energy, or on G₀W₀'s levels from ωB97X-D3(BJ). Both have core potentials beyond Ne. On 1 measured peak cross section of a transition metal's compound, BEB on Hartree–Fock's levels is off by 0.30 Å² (2.0%), but that is too few to judge."], "members": [{"member": "Mo(CO)4(py)", "BEB on Hartree–Fock's levels": 27.6, "BEB on G₀W₀'s levels": 32.4}, {"member": "W(CO)4(py)", "BEB on Hartree–Fock's levels": 27.7, "BEB on G₀W₀'s levels": 32.4}, {"member": "Ru(CO)4(py)", "BEB on Hartree–Fock's levels": 26.7, "BEB on G₀W₀'s levels": 31.7}], "agreement": {"BEB on G₀W₀'s levels against BEB on Hartree–Fock's levels": {"on_each_member's_sign": {"agree": 3, "disagree": 0}, "on_each_pair's_order": {"agree": 2, "disagree": 0, "too_close_to_tell": 1}, "mean_difference": 4.83, "mean_absolute_difference_as_percent_of_the_mean_size": 17.7, "mean_absolute_difference_in_changes_between_members_as_percent_of_their_mean_size": 30.0}}}, {"quantity": "the mean static electronic polarisability, in Å³", "methods_and_checks": ["ωB97M-V without its VV10 term, in PySCF, with all electrons in x2c-TZVPPall and diffuse functions. The polarisability is the electronic part alone, from the dipole in small static fields. The check that follows covers only the members that are marked as within it. On 16 measured polarisabilities (of hydrides, halides, three metallocenes and OsO4), ωB97M-V is off by a mean of 0.31 Å³ (3.6%), which passes the limit of 6% that was set beforehand, as do its trends."], "members": [{"member": "Mo(CO)4(py)", "ωB97M-V": 26.3}, {"member": "W(CO)4(py)", "ωB97M-V": 26.9}, {"member": "Ru(CO)4(py)", "ωB97M-V": 24.4}]}]}